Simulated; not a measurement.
{"formula": "CaFeO2Cl", "space_group": "C2/m", "property": "lattice thermal conductivity", "of": {"temperature_K": 600}, "method": {"name": "the phonons' Boltzmann equation with three-phonon, four-phonon and isotope scattering but none by spins, and wave-like tunnelling between branches, on forces from r²SCAN+U", "program": "The DFT code, phono3py 4.13 and FourPhonon 1.3, with our own scripts for the force constants", "known_error": "In our test of r²SCAN near 300 K on 7 crystals with such strongly damped phonons, it was typically a factor of 1.4 from the measured value, and mostly too low. None of those was a metal or a magnet, or held hydrogen."}, "notes": ["The conductivity is a mean over directions, for the perfect lattice as it is at 0 K, whether or not that survives to this temperature.", "The force constants were fitted to the forces in 70 randomly displaced supercells, with Born charges found by perturbation theory with PBEsol+U, on the crystal as relaxed in that, with a U of 3.5 eV on Fe.", "The strongest bonds set the cubic forces' share, which says little of a loosely held atom.", "The carriers' medians are weighted by the heat that each mode carries, and that of the free path needn't be the product of the other two. These medians follow whichever modes still carry the heat, so more scattering can raise them.", "The carriers' speed along a direction is only its part that way, and the figures that name no direction are of the mean.", "Branches are counted from the lowest at each wavevector.", "The phonons' mesh has 910 wavevectors, and a listed mode's share of the heat is that of all its equivalent wavevectors together. The modes nearest Γ also stand for the longer waves that the mesh misses, so their shares, and those of the lowest frequencies, depend on the mesh. The four-phonon rates are sampled at random, so the lifetime and share of a mode that is scattered mostly that way can be far off.", "Tunnelling between branches is in the conductivity, and is left out of the shares of the heat and of the medians.", "An element's sites are numbered in the order in which the structure lists them.", "The heat capacity and the diffusivity too are the vibrations' alone.", "Wavevectors q are in the reciprocal axes of the conventional cell.", "The remaining notes are on the crystal's structure and ground state.", "In our tests on oxides, the gap in r²SCAN with a U missed measured ones by 0.5 eV on average, and was about as often too wide as too narrow.", "r²SCAN+U can choose the wrong magnetic order, or give one to a crystal that really has none."], "caution": "Some of these results are doubtful; see the notes after them.", "structure": {"cell": {"a": 10.04, "b": 3.821, "c": 8.719, "beta": 103.37}, "sites": [["Ca", "4i", 0.1091, 0, 0.2932], ["Fe", "4i", 0.3632, 0, 1.0006], ["O", "4i", 0.1827, 0, 0.0536], ["O", "4i", 0.4754, 0, 0.8369], ["Cl", "4i", 0.1642, 0, 0.6256]], "relaxed_in": "r²SCAN+U (U = 2.5 eV on Fe)", "starting_structure": "a measured one from the Crystallography Open Database"}, "values": {"conductivity_W_per_m_K": 2.6, "conductivity_by_axis_W_per_m_K": {"a": 2.9, "b": 3.5, "c": 1.4}, "principal_conductivities_W_per_m_K": [1.3, 2.9, 3.5], "isotopically_pure_conductivity_W_per_m_K": 2.6, "conductivity_in_100_nm_grains_W_per_m_K": 2.2, "conductivity_by_axis_within_one_100_nm_grain_W_per_m_K": {"a": 2.3, "b": 3.1, "c": 1.1}, "frequency_below_which_heat_is_carried_in_100_nm_grains_cm-1": {"50%": 83, "90%": 299}, "percent_of_heat_by_the_lowest_three_branches_in_100_nm_grains": 63, "lattice_thermal_diffusivity_mm2_per_s": 1.1, "isochoric_heat_capacity_MJ_per_m3_K": 2.42, "heat_carriers": {"median_free_path_nm": 8.9, "median_speed_km_per_s": 2.9, "median_lifetime_ps": 2.8, "percent_of_heat_capacity_that_carries_half_the_heat": 1.3}, "heat_carriers_along_the_best_direction": {"median_speed_km_per_s": 2.3, "median_lifetime_ps": 2.2, "percent_of_heat_capacity_that_carries_half_the_heat": 1.4}, "heat_carriers_along_the_worst_direction": {"median_speed_km_per_s": 1.7, "median_lifetime_ps": 3.6, "percent_of_heat_capacity_that_carries_half_the_heat": 0.44}, "frequency_below_which_heat_is_carried_cm-1": {"50%": 68, "90%": 270}, "percent_of_heat_by_frequency_cm-1": {"0 to 50": 37, "50 to 100": 30, "100 to 150": 11, "150 to 200": 7, "200 to 250": 4, "250 to 300": 3, "300 to 350": 2, "350 to 400": 1, "400 to 450": 2, "over 450": 3}, "percent_of_heat_by_branch": {"1": 22, "2": 32, "3": 16, "4": 3, "5": 2, "6": 2, "7 to 30": 23}, "modes_that_carry_the_most_heat": [{"branch": 2, "at": "q = (1/5, 0, −1/7)", "equivalent_wavevectors": 2, "frequency_cm-1": 28, "speed_km_per_s": 3.6, "lifetime_ps": 60, "percent_of_heat": 3.7}, {"branch": 2, "at": "q = (0, 1/13, 0)", "equivalent_wavevectors": 2, "frequency_cm-1": 25, "speed_km_per_s": 3.8, "lifetime_ps": 40, "percent_of_heat": 3.1}, {"branch": 2, "at": "q = (1/5, 0, 0)", "equivalent_wavevectors": 2, "frequency_cm-1": 23, "speed_km_per_s": 3.6, "lifetime_ps": 37, "percent_of_heat": 2.4}, {"branch": 2, "at": "q = (0, 1/13, 1/7)", "equivalent_wavevectors": 4, "frequency_cm-1": 30, "speed_km_per_s": 3.5, "lifetime_ps": 16, "percent_of_heat": 1.7}, {"branch": 3, "at": "q = (0, 1/13, 1/7)", "equivalent_wavevectors": 4, "frequency_cm-1": 47, "speed_km_per_s": 5.4, "lifetime_ps": 5.9, "percent_of_heat": 1.5}, {"branch": 3, "at": "q = (0, 0, 1/7)", "equivalent_wavevectors": 2, "frequency_cm-1": 28, "speed_km_per_s": 5.1, "lifetime_ps": 13, "percent_of_heat": 1.4}, {"branch": 3, "at": "q = (0, 1/13, 0)", "equivalent_wavevectors": 2, "frequency_cm-1": 42, "speed_km_per_s": 6.0, "lifetime_ps": 7.1, "percent_of_heat": 1.4}, {"branch": 3, "at": "q = (1/5, 0, 0)", "equivalent_wavevectors": 2, "frequency_cm-1": 43, "speed_km_per_s": 6.1, "lifetime_ps": 6.0, "percent_of_heat": 1.2}], "heat_capacity_weighted_anharmonic_linewidth_percent_of_frequency": 4.6, "cubic_forces_at_classical_thermal_displacements_percent_of_harmonic": 25, "four_phonon_percent_of_heat_carrying_phonons_scattering": 16, "tunnelling_percent_of_conductivity": 17}, "ground_state": {"method": "r²SCAN+U", "program": "dft", "energy_above_hull_meV_per_atom": 0, "magnetic_order": "antiferromagnetic"}, "notes_on_the_results": {"notes": ["The direction of the lowest principal value lies 1° from the normal to a and b.", "The forces are those of the antiferromagnetic state that was calculated, at 0 K. Its spins then have less symmetry than the crystal, so the fit averages the force constants over their domains, and misses the harmonic forces by 1.5%. Heat that the spins carry is left out, and so is their scattering of phonons. That scattering would lower the lattice's part, above all where the spins are disordered. In our test at 300 K, MnF₂, MnO and MnTe, and NiO and Fe₂O₃ with a U, came out at 0.7 to 1.4 times their measured conductivities, but Cr₂O₃ at 3.4 times.", "The conductivity would be 20% higher without four-phonon scattering, and 2% lower in the relaxation-time approximation.", "Our own correction for the longest sound waves, which phono3py's mesh samples poorly, gives 10% of the conductivity.", "The grains' walls are taken to scatter every phonon. The conductivity in grains includes 0.45 W/(m K) of tunnelling, which was calculated again with the walls' scattering added to the modes' widths. The values by axis within one grain include tunnelling.", "Tunnelling isn't calculated again for the mean values without four-phonon scattering and with one isotope of each element, but is held at 0.44 W/(m K).", "By the fitted force constants, the lowest optical mode at Γ is 100 cm⁻¹, moving the atoms mostly along b, with 88% of its kinetic energy on Cl; and the lowest mode of the waves that double the cell, at q = (0, 0, 1/2), is 28 cm⁻¹, moving the atoms mostly along b, with 39% of its kinetic energy on Fe, 25% on Ca, 22% on O (11% on O1 and 11% on O2) and 14% on Cl. Under 40 cm⁻¹ the fit can be off by tens of cm⁻¹, and can hide a weak instability. A mode can be low because its atoms are heavy, so these shares needn't show which atom is held most loosely.", "At 600 K its phonons are strongly damped. Heat then also shifts their frequencies, which is left out, and can change the value by a third or more.", "A separate calculation of its harmonic spectrum, by frozen waves, found no imaginary mode at its own wavevectors."]}, "run_times": {"this_property": ["Drawing of randomly displaced supercells: 2 s on 4 vCPUs (AMD EPYC).", "r²SCAN+U single point, 74 runs (spin-polarised): from 13 s (60 atoms, 4 k-points) to 74 s (100 atoms, 2×2×2 k-mesh) on 16 vCPUs, summing to 40 min.", "PBEsol+U single point (20 atoms, 36 k-points, spin-polarised): 16 s on 4 vCPUs (AMD EPYC).", "PBEsol+U single point (20 atoms, 140 k-points, spin-polarised): 20 s on 16 vCPUs (AMD EPYC).", "PBEsol+U relaxation (20 atoms, 36 k-points, spin-polarised, 5 steps): 11 s on 16 vCPUs (AMD EPYC).", "PBEsol+U single point with band energies, 2 runs (20 atoms, 140 k-points, spin-polarised): 22 s (bands at 29 k-points) and 29 s (bands at 129 k-points) on 16 vCPUs (AMD EPYC).", "PBEsol+U DFPT permittivity and Born charges with their ground state (20 atoms, 60 k-points, further k-points of its own for the field's response, spin-polarised): 58 s on 16 vCPUs (AMD EPYC).", "phono3py and FourPhonon, phonon Boltzmann transport with three-phonon scattering and randomly sampled four-phonon processes, after a fit of force constants to given forces (10 atoms, 910 three-phonon q-points): 5.3 min on 16 vCPUs (AMD EPYC).", "Together these used 13 vCPU-hours."]}}